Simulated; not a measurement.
{"formula": "Cu8AlSi2", "space_group": "Immm", "property": "relaxed structure and formation energy", "method": {"name": "r²SCAN", "program": "dft", "known_error": "On alloys and other crystals with few anions or none in our tests, it missed measured formation enthalpies by 0.05 eV per atom and volumes by 1.5% on average. Its competing phases and elements may have used any of our builds. Put on one zero, their energies agreed within 0.13 meV per atom in nine of ten, but about one magnetic run in fifty ended in another state."}, "notes": ["A learned potential took the relaxation's first steps, and DFT finished it. No distortion of lower symmetry was looked for, except any that an order of spins or orbitals brings, so the crystal may be unstable against one.", "The hull is built from a list of measured and predicted phases of these elements, in the same method. Most of those were relaxed by a learned potential and then loosely by DFT, which in a few left the potential's cell as it was.", "In our tests the cohesive energies of 22 transition metals missed by 0.4 eV per atom on average, and a compound carries its elements' errors in proportion.", "The states at the Fermi level are averaged over about 0.1 eV.", "A label such as Cu1 counts that element's sites, in the structure's order.", "The formation energy is relative to fcc Cu, fcc Al and diamond Si.", "Our list of phases has no other structure of this formula, so none was compared."], "structure": {"cell": {"a": 3.818, "b": 6.249, "c": 11.304}, "sites": [["Cu", "4g", 0, 0.291, 0], ["Cu", "4i", 0, 0, 0.1593], ["Cu", "8l", 0, 0.2215, 0.3425], ["Al", "2b", 0, 0.5, 0.5], ["Si", "4j", 0.5, 0, 0.3182]], "relaxed_in": "r²SCAN", "before_relaxation": {"source": "a calculated one from the Alexandria database", "space_group": "Immm", "cell": {"a": 3.869, "b": 6.349, "c": 11.351}, "sites": [["Cu", "4g", 0, 0.2922, 0], ["Cu", "4i", 0, 0, 0.1588], ["Cu", "8l", 0, 0.2196, 0.3438], ["Al", "2b", 0, 0.5, 0.5], ["Si", "4j", 0.5, 0, 0.3163]]}}, "values": {"formation_energy_eV_per_atom": -0.079, "energy_above_hull_meV_per_atom": 41, "cohesive_energy_eV_per_atom": 4.09, "band_gap_eV": 0.0, "states_at_fermi_level_per_eV_per_atom": 0.24, "unenhanced_sommerfeld_coefficient_mJ_per_K2_per_mol_of_atoms": 0.57, "density_g_per_cm3": 7.28, "volume_Å3_per_atom": 12.26, "magnetic_order": "none", "dimensions_of_bonding": 3, "is_polar": false, "nearest_neighbours_Å": {"Cu–Si": 2.37, "Cu–Al": 2.49, "Cu–Cu": 2.49}, "neighbours": {"Cu1": "2 Si at 2.43 Å, 7 Cu (2 at 2.56 and 5 at 2.61 Å) and 2 Al at 2.64 Å", "Cu2": "8 Cu (2 at 2.49, 2 at 2.56 and 4 at 2.58 Å), 2 Si at 2.62 Å and 2 Al at 2.62 Å [cuboctahedron]", "Cu3": "3 Si (2 at 2.37 and 1 at 2.52 Å), 1 Al at 2.49 Å and 8 Cu at 2.49 to 2.85 Å", "Al": "12 Cu (4 at 2.49, 4 at 2.62 and 4 at 2.64 Å) [cuboctahedron]", "Si": "10 Cu at 2.37 to 2.62 Å"}, "shortest_distances_of_other_pairs_Å": {"Al–Si": 3.6, "Al–Al": 3.82, "Si–Si": 3.82}, "lowest_mixture_of_other_formulas": [{"formula": "Cu4Si", "space_group": "P2_13", "share_of_atoms": 0.653, "formation_energy_eV_per_atom": -0.081, "structure_is_from": "our own calculations"}, {"formula": "Cu9Al4", "space_group": "P-43m", "share_of_atoms": 0.295, "formation_energy_eV_per_atom": -0.23, "structure_is_from": "the Materials Project"}, {"formula": "Si", "share_of_atoms": 0.051}], "energy_above_that_mixture_meV_per_atom": 41}, "notes_on_the_results": {"notes": ["The relaxed crystal is itself among the listed phases, one from Alexandria.", "No lower state came from starting with parallel spins."]}, "run_times": {"relaxation_and_ground_state": ["The learned potential PET-MAD, first guess at the structure, which DFT may not use (11 atoms): 14 s on 4 vCPUs (AMD EPYC).", "r²SCAN single point, 5 runs (11 atoms): from 8 s (72 k-points, spin-polarised) to 29 s (648 k-points) on 4 vCPUs (AMD EPYC), summing to 86 s.", "r²SCAN relaxation, 2 runs (11 atoms): 11 s (300 k-points, 5 steps) and 17 s (648 k-points, 6 steps) on 16 vCPUs (AMD EPYC).", "r²SCAN single point with band energies (11 atoms, 320 k-points, bands at 249 k-points): 10 s on 16 vCPUs (AMD EPYC).", "Together these used 17 vCPU-minutes."]}}